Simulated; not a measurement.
{"material": "Hf0.5Zr0.5O2 with Si on 6.25% of the cation sites and uncompensated vacancies on 1.56% of the O sites, stress-free", "wanted": "its permittivity, stiffness and piezoelectric constants", "series": ["Hf0.5Zr0.5O2 with 2 Si on cation sites and n uncompensated anion vacancies, in a cell of 32 formula units, stress-free: the number n changes", "Hf0.5Zr0.5O2 with n Si on cation sites and 1 uncompensated anion vacancy, in a cell of 32 formula units, stress-free: the number n changes", "Fluorite oxides with 2 Si on cation sites and 1 uncompensated anion vacancy, in a cell of 32 formula units, stress-free: the host changes", "Hf0.5Zr0.5O2 with 2 X on cation sites and 1 uncompensated anion vacancy, in a cell of 32 formula units, stress-free: the element X changes"], "method": "Plane-wave PAW DFT in our DFT code, at 0 K, in a neutral periodic cell of 32 formula units, Hf15Zr15Si2O63, with a smooth cutoff centred at 570 eV (510 in HSE06). Structures were searched with the learned potential PET-MAD, and relaxed on the forces of r²SCAN+rVV10. The cations are in one fixed quasi-random arrangement. Vacancies and guest anions are on the lowest sites that a search of each stress-free phase found. The search for the tetragonal phase leans against forms in which Hf and Zr lose their eighth bond, so such a form can lie lower. The cell's edges are relaxed and its angles held, but for the monoclinic one. Values in r²SCAN, PBEsol, LDA and HSE06 are each relaxed again in that functional, on its own lattice. Gaps are between the last filled and the first empty level on four k-points that include Γ, after a search for lower electronic states. Optical permittivities and Born charges are by perturbation theory, on k-points that our DFT code refines. The ions' harmonic response, the stiffness and the Berry phases are by finite differences on the k-point (¼, ¼, ¼), and in HSE06 on those four points.", "definitions": "Permittivities are relative and at fixed strain, stiffnesses are at fixed field, and piezoelectric constants are the proper ones. All are those of one domain, with no part from moving walls, hopping defects or a change of phase. Axes 1, 2 and 3 are x, y and z, which lie along or near each cell's a, b and c. In the polar phase a is the long axis, and c points along the polarisation as counted from the fluorite structure. The tetragonal phase has a cell like the fluorite's, and its fourfold axis is that of its largest shift, which is usually a. d33f is along c, with the plane across it clamped. A mean is a third of the trace. The effective polar frequency is that at which one vibration with all the Born charges' strength would give the ions' part of the permittivity. The shifts are means along axis 3, for a field or a strain along it, and linearity is tested only there. Coordinations are Hoppe's effective ones.", "known_errors": ["Mean errors of r²SCAN+rVV10 against measurements at room temperature, with marks that were set beforehand: monoclinic and polar fluorites' static permittivity, 17% on 4 values (mark 25%); bulk yttria-stabilised zirconia's static permittivity, 21% on 4 values (mark 20%) and 44% on 1 change with doping, which misses; doped tetragonal and cubic films' static permittivity, 41% on 6 values (mark 25%), which misses; yttria-stabilised zirconia's optical permittivity, 9% on 1 value (mark 10%).", "For HfO2 and its alloys alone, the sizes were off by these amounts: static permittivity −31 to +145% (8 values).", "For ZrO2 and its alloys alone, the sizes were off by these amounts: static permittivity −11 to +27% (6 values); optical permittivity +9% (1 value).", "Laboratories differ by up to about half on these permittivities. Stiffnesses, piezoelectric constants, strained films and uncompensated vacancies weren't checked against measurements.", "Against denser k-meshes, in one or two doped cells, the semilocal permittivities, stiffnesses and e33 moved by 0.2% at most, and the shears' e by under 2%, but the one k-point splits tetragonal HfO2's two equal principal values by up to 6%.", "In 16 polar cells VASP, along our DFT code's patterns of shifts, differed on average by 2.9% in the ions' part of ε33, 3.7% in e33 and 0.6% in C33.", "In 3 doped hafnias, the standard deviation between two or three quasi-random arrangements was 0 to 2% in the monoclinic phase's mean static permittivity, 1 to 5% in the polar one's, 18 to 39% in the tetragonal one's and 7 to 43% in e33.", "In 5 doped zirconias, the standard deviation between two or three quasi-random arrangements was 0 to 1% in the monoclinic phase's mean static permittivity, 1 to 10% in the polar one's, 2 to 7% in the tetragonal one's and 3 to 32% in e33."], "doubts": ["Some of these results are doubtful; see the notes after them."], "phases": {"polar orthorhombic (Pca2₁)": {"mean_static_permittivity": {"r²SCAN+rVV10": 25.7, "r²SCAN": 26.8, "PBEsol": 27.2, "LDA": 25.8, "HSE06": 26.0}, "static_permittivity_11_22_33": {"r²SCAN+rVV10": [19.0, 27.3, 30.8], "r²SCAN": [19.4, 28.7, 32.1], "PBEsol": [20.2, 29.1, 32.4], "LDA": [19.2, 27.2, 31.0], "HSE06": [19.0, 27.4, 31.4]}, "mean_optical_permittivity": {"r²SCAN+rVV10": 4.87, "r²SCAN": 4.84, "PBEsol": 5.3, "LDA": 5.31, "HSE06": 4.53}, "e33_C_per_m2": {"r²SCAN+rVV10": -1.51, "r²SCAN": -1.66, "PBEsol": -1.47, "LDA": -1.43, "HSE06": -1.86}, "e31_C_per_m2": {"r²SCAN+rVV10": -1.61, "r²SCAN": -2.12, "PBEsol": -1.53, "LDA": -1.02, "HSE06": -2.42}, "e32_C_per_m2": {"r²SCAN+rVV10": -1.32, "r²SCAN": -1.42, "PBEsol": -1.35, "LDA": -1.28, "HSE06": -1.54}, "e15_C_per_m2": {"r²SCAN+rVV10": -0.3, "r²SCAN": -0.4, "PBEsol": -0.29, "LDA": -0.16, "HSE06": -0.48}, "e24_C_per_m2": {"r²SCAN+rVV10": 0.72, "r²SCAN": 0.63, "PBEsol": 0.78, "LDA": 0.87, "HSE06": 0.48}, "d33_pm_per_V": {"r²SCAN+rVV10": -3.1, "r²SCAN": -4.6, "PBEsol": -3.2, "LDA": -3.0, "HSE06": -14.0}, "d31_pm_per_V": {"r²SCAN+rVV10": -4.8, "r²SCAN": -9.6, "PBEsol": -4.8, "LDA": -1.7, "HSE06": -22.4}, "d32_pm_per_V": {"r²SCAN+rVV10": -1.4, "r²SCAN": -1.2, "PBEsol": -1.8, "LDA": -2.0, "HSE06": -3.9}, "d15_pm_per_V": {"r²SCAN+rVV10": -9.1, "r²SCAN": -22.7, "PBEsol": -9.8, "LDA": -3.8, "HSE06": -105.4}, "d24_pm_per_V": {"r²SCAN+rVV10": 8.9, "r²SCAN": 7.9, "PBEsol": 10.5, "LDA": 11.2, "HSE06": 5.7}, "d33f_pm_per_V": {"r²SCAN+rVV10": -4.74, "r²SCAN": -6.71, "PBEsol": -5.02, "LDA": -4.25, "HSE06": -15.24}, "C11_C22_C33_GPa": {"r²SCAN+rVV10": [311, 387, 392], "r²SCAN": [275, 377, 380], "PBEsol": [302, 369, 376], "LDA": [344, 393, 401], "HSE06": [252, 376, 374]}, "C23_C13_C12_GPa": {"r²SCAN+rVV10": [137, 99, 127], "r²SCAN": [129, 79, 112], "PBEsol": [133, 99, 124], "LDA": [146, 123, 143], "HSE06": [122, 61, 101]}, "C44_C55_C66_GPa": {"r²SCAN+rVV10": [78, 35, 93], "r²SCAN": [77, 20, 87], "PBEsol": [73, 31, 88], "LDA": [76, 43, 97], "HSE06": [79, 7, 87]}, "Hill_bulk_and_shear_moduli_GPa": {"r²SCAN+rVV10": [198, 80], "r²SCAN": [177, 68], "PBEsol": [192, 75], "LDA": [216, 85], "HSE06": [150, 51]}, "gap_eV": {"r²SCAN+rVV10": 2.88, "r²SCAN": 2.9, "PBEsol": 2.52, "LDA": 2.45, "HSE06": 3.72}, "lattice_constants_A": {"r²SCAN+rVV10": [5.272, 5.021, 5.044], "r²SCAN": [5.295, 5.032, 5.057], "PBEsol": [5.261, 5.018, 5.037], "LDA": [5.207, 4.981, 4.997], "HSE06": [5.291, 5.026, 5.053]}, "what_explains_them_in_r²SCAN+rVV10": {"volume_per_cation_site_A3": 33.38, "density_g_per_cm3": 7.944, "by_element": {"Si": {"coordination": 4.4, "bond_A": 1.747, "bader_charge_e": 2.68, "mean_born_charge_e": 3.58, "shift_against_O_pm_per_MV_per_cm": 0.35, "shift_against_O_pm_per_percent_of_strain": -0.15}, "Hf": {"coordination": 6.4, "bond_A": 2.116, "bader_charge_e": 2.73, "mean_born_charge_e": 5.26, "shift_against_O_pm_per_MV_per_cm": 1.17, "shift_against_O_pm_per_percent_of_strain": -1.08}, "Zr": {"coordination": 6.4, "bond_A": 2.136, "bader_charge_e": 2.67, "mean_born_charge_e": 5.25, "shift_against_O_pm_per_MV_per_cm": 1.07, "shift_against_O_pm_per_percent_of_strain": -1.06}, "O": {"coordination": 3.1, "bond_A": 2.086, "bader_charge_e": -1.37, "mean_born_charge_e": -2.62}}, "largest_shear_stress_that_the_held_shape_leaves_GPa": 1.0, "anions'_mean_polar_shift_A": 0.211, "vacancies'_and_guest_anions'_sites": [{"what": "anion vacancy", "bonded_sites": ["Si", "Zr", "Zr"], "nearest_dopant_A": 2.1}], "effective_polar_frequency_per_cm": 287, "ions'_part_of_the_permittivity_33": {"linear": 25.9, "between fields of ±1 MV/cm": 26.0}, "with_the_ions_clamped": {"e33_C_per_m2": 0.53, "C33_GPa": 456}, "ions'_part_of_e33_C_per_m2": {"linear": -2.04, "between strains of ±0.5%": -2.04}}}, "tetragonal (P4₂/nmc)": {"mean_static_permittivity": {"r²SCAN+rVV10": 61.0, "r²SCAN": 66.7, "PBEsol": 61.7, "LDA": 48.6, "HSE06": 45.0}, "static_permittivity's_principal_values": {"r²SCAN+rVV10": [19.1, 46.0, 117.8], "r²SCAN": [19.2, 50.0, 130.9], "PBEsol": [20.5, 47.7, 117.0], "LDA": [20.5, 40.2, 85.0], "HSE06": [19.4, 41.1, 74.7]}, "mean_optical_permittivity": {"r²SCAN+rVV10": 4.99, "r²SCAN": 4.97, "PBEsol": 5.47, "LDA": 5.5, "HSE06": 4.64}, "gap_eV": {"r²SCAN+rVV10": 1.45, "r²SCAN": 1.46, "PBEsol": 1.12, "LDA": 1.05, "HSE06": 2.16}, "lattice_constants_A": {"r²SCAN+rVV10": [5.192, 5.054, 5.035], "r²SCAN": [5.215, 5.066, 5.046], "PBEsol": [5.179, 5.05, 5.028], "LDA": [5.118, 5.007, 4.991], "HSE06": [5.199, 5.062, 5.037]}, "share_of_Hf_and_Zr_with_eight_bonds_of_those_that_vacancies_allow": {"r²SCAN+rVV10": 0.69, "r²SCAN": 0.65, "PBEsol": 0.65, "LDA": 0.69, "HSE06": 0.65}, "no_value": {"r²SCAN+rVV10": "It's unstable against some strain, so nothing that rests on its stiffness is given."}, "what_explains_them_in_r²SCAN+rVV10": {"volume_per_cation_site_A3": 33.03, "density_g_per_cm3": 8.028, "by_element": {"Si": {"coordination": 4.0, "bond_A": 1.672, "bader_charge_e": 3.3, "mean_born_charge_e": 3.86, "shift_against_O_pm_per_MV_per_cm": 0.38}, "Hf": {"coordination": 6.4, "bond_A": 2.127, "bader_charge_e": 2.74, "mean_born_charge_e": 5.3, "shift_against_O_pm_per_MV_per_cm": 2.03}, "Zr": {"coordination": 6.4, "bond_A": 2.142, "bader_charge_e": 2.62, "mean_born_charge_e": 5.2, "shift_against_O_pm_per_MV_per_cm": 1.61}, "O": {"coordination": 3.0, "bond_A": 2.072, "bader_charge_e": -1.38, "mean_born_charge_e": -2.62}}, "largest_shear_stress_that_the_held_shape_leaves_GPa": 1.3, "anions'_mean_tetragonal_shift_along_a_b_c_A": [0.31, 0.01, 0.08], "vacancies'_and_guest_anions'_sites": [{"what": "anion vacancy", "bonded_sites": ["Si", "Zr", "Zr", "Zr"], "nearest_dopant_A": 2.4}], "effective_polar_frequency_per_cm": 175, "ions'_part_of_the_permittivity_33": {"linear": 41.9, "between fields of ±1 MV/cm": 41.8}}}, "monoclinic (P2₁/c)": {"mean_static_permittivity": {"r²SCAN+rVV10": 18.4, "r²SCAN": 18.8, "PBEsol": 19.3, "LDA": 18.7, "HSE06": 18.2}, "static_permittivity's_principal_values": {"r²SCAN+rVV10": [15.6, 18.7, 20.9], "r²SCAN": [15.9, 19.0, 21.4], "PBEsol": [16.6, 19.6, 21.9], "LDA": [16.1, 18.9, 21.0], "HSE06": [15.5, 18.4, 20.5]}, "mean_optical_permittivity": {"r²SCAN+rVV10": 4.73, "r²SCAN": 4.71, "PBEsol": 5.14, "LDA": 5.16, "HSE06": 4.4}, "Hill_bulk_and_shear_moduli_GPa": {"r²SCAN+rVV10": [203, 90]}, "gap_eV": {"r²SCAN+rVV10": 2.89, "r²SCAN": 2.87, "PBEsol": 2.5, "LDA": 2.43, "HSE06": 3.68}, "lattice_constants_A": {"r²SCAN+rVV10": [5.338, 5.117, 5.108], "r²SCAN": [5.355, 5.133, 5.119], "PBEsol": [5.322, 5.111, 5.114], "LDA": [5.271, 5.068, 5.075], "HSE06": [5.345, 5.133, 5.111]}, "what_explains_them_in_r²SCAN+rVV10": {"angles_deg": [90.0, 90.0, 99.5], "volume_per_cation_site_A3": 34.4, "density_g_per_cm3": 7.707, "by_element": {"Si": {"coordination": 3.9, "bond_A": 1.752, "bader_charge_e": 2.64, "mean_born_charge_e": 3.55, "shift_against_O_pm_per_MV_per_cm": 0.33}, "Hf": {"coordination": 6.5, "bond_A": 2.117, "bader_charge_e": 2.71, "mean_born_charge_e": 5.15, "shift_against_O_pm_per_MV_per_cm": 0.55}, "Zr": {"coordination": 6.4, "bond_A": 2.126, "bader_charge_e": 2.68, "mean_born_charge_e": 5.24, "shift_against_O_pm_per_MV_per_cm": 0.56}, "O": {"coordination": 3.1, "bond_A": 2.086, "bader_charge_e": -1.37, "mean_born_charge_e": -2.59}}, "largest_shear_stress_that_the_held_shape_leaves_GPa": 0.7, "vacancies'_and_guest_anions'_sites": [{"what": "anion vacancy", "bonded_sites": ["Hf", "Si", "Zr"], "nearest_dopant_A": 2.1}], "effective_polar_frequency_per_cm": 349, "ions'_part_of_the_permittivity_33": {"linear": 13.9, "between fields of ±1 MV/cm": 13.9}}}}, "changes": {"from": "Hf0.5Zr0.5O2 with Si on 6.25% of the cation sites, stress-free", "the polar phase's mean static permittivity": {"r²SCAN+rVV10": 0.7, "r²SCAN": 0.6, "PBEsol": 0.9, "LDA": 0.7, "HSE06": 0.8, "methods_agree_on_the_sign": "yes", "note": "In at least one method the other case's polar cell is far from its pure phase and is stable only as it's held."}, "the polar phase's e33, in C/m²": {"r²SCAN+rVV10": 0.27, "r²SCAN": 0.32, "PBEsol": 0.24, "LDA": 0.22, "methods_agree_on_the_sign": "yes", "note": "In at least one method the other case's polar cell is far from its pure phase and is stable only as it's held."}, "the polar phase's d33 with its plane clamped, in pm/V": {"r²SCAN+rVV10": 0.24, "r²SCAN": 6.33, "PBEsol": -0.14, "LDA": -0.08, "methods_agree_on_the_sign": "no", "note": "In at least one method the other case's polar cell is far from its pure phase and is stable only as it's held."}, "the tetragonal phase's mean static permittivity": {"r²SCAN+rVV10": 8.0, "r²SCAN": 14.9, "PBEsol": -59.3, "LDA": -10.2, "HSE06": -15.8, "methods_agree_on_the_sign": "no", "note": "In at least one method the other case's tetragonal cell is far from its pure phase and is stable only as it's held."}, "the monoclinic phase's mean static permittivity": {"r²SCAN+rVV10": 0.5, "r²SCAN": 0.6, "PBEsol": 0.5, "LDA": 0.5, "HSE06": 0.5, "methods_agree_on_the_sign": "yes"}}, "r²SCAN+rVV10_structure_of_the_polar_phase": {"cell_A": [[10.544, 0.0, 0.0], [0.0, 10.042, 0.0], [0.0, 0.0, 10.088]], "fractional_positions": {"Si": "0.9306 0.0614 0.0349; 0.7859 0.5014 0.7363", "Hf": "0.9865 0.9870 0.4929; 0.0185 0.7665 0.2370; 0.9918 0.4958 0.5035; 0.0112 0.2330 0.7365; 0.7398 0.7565 0.4959; 0.7423 0.2675 0.5222; 0.5135 0.7420 0.7448; 0.5229 0.7547 0.2452; 0.4740 0.4862 0.0043; 0.4827 0.4974 0.5003; 0.5118 0.2526 0.7535; 0.2755 0.9911 0.2458; 0.2352 0.7556 0.9955; 0.2345 0.7591 0.4958; 0.2252 0.2470 0.9968", "Zr": "0.0166 0.7633 0.7547; 0.9796 0.4916 0.9896; 0.0169 0.2598 0.2566; 0.7634 0.9841 0.7558; 0.7592 0.0026 0.2453; 0.7344 0.7346 0.9796; 0.7730 0.4927 0.2598; 0.7302 0.2659 0.0030; 0.5004 0.9921 0.9960; 0.4897 0.9894 0.5031; 0.5230 0.2613 0.2637; 0.2663 0.9801 0.7571; 0.2577 0.4870 0.7467; 0.2636 0.4898 0.2499; 0.2442 0.2507 0.4977", "O": "0.8572 0.8432 0.8626; 0.8870 0.8591 0.6147; 0.8625 0.8583 0.3613; 0.9195 0.9145 0.1124; 0.9203 0.5892 0.8116; 0.8149 0.5900 0.5842; 0.9345 0.6000 0.3341; 0.8262 0.6025 0.0898; 0.8177 0.3925 0.8733; 0.8936 0.3756 0.6424; 0.8709 0.3575 0.3862; 0.8868 0.3556 0.1228; 0.9234 0.0965 0.8708; 0.8454 0.1166 0.6161; 0.9275 0.0979 0.3325; 0.6112 0.8705 0.8669; 0.6421 0.8917 0.6200; 0.6151 0.8936 0.3685; 0.6610 0.8764 0.1153; 0.6832 0.6200 0.8095; 0.5695 0.6617 0.5643; 0.6835 0.6554 0.3250; 0.5675 0.6493 0.0681; 0.5785 0.3535 0.9058; 0.6601 0.3988 0.6617; 0.6214 0.3945 0.3973; 0.6376 0.3940 0.1401; 0.6708 0.1321 0.8513; 0.5838 0.1564 0.5872; 0.6880 0.1597 0.3491; 0.5947 0.1345 0.1096; 0.3706 0.8450 0.8757; 0.3881 0.8508 0.6253; 0.3678 0.8554 0.3741; 0.4089 0.8660 0.1252; 0.4283 0.5825 0.8225; 0.3184 0.5926 0.5734; 0.4342 0.5914 0.3219; 0.3151 0.5902 0.0765; 0.3410 0.3548 0.8761; 0.3956 0.3568 0.6259; 0.3687 0.3605 0.3779; 0.3872 0.3482 0.1288; 0.4291 0.0886 0.8278; 0.3271 0.0903 0.5793; 0.4333 0.0975 0.3345; 0.3243 0.0904 0.0693; 0.1248 0.8829 0.8728; 0.1361 0.8927 0.6221; 0.1149 0.8948 0.3741; 0.1655 0.8683 0.1393; 0.1687 0.6385 0.8338; 0.0741 0.6559 0.5798; 0.1792 0.6569 0.3247; 0.0622 0.6568 0.0692; 0.0857 0.3689 0.8716; 0.1392 0.3807 0.6228; 0.1177 0.3948 0.3760; 0.1356 0.3860 0.1210; 0.1763 0.1488 0.8179; 0.0766 0.1504 0.5648; 0.1859 0.1582 0.3177; 0.0611 0.1404 0.0808"}}, "notes_on_the_results": {"doubts": ["In r²SCAN and HSE06 the polar cell lies 26 to 27% of the way from the pure phase to the tetragonal phase, so its piezoelectric constants can be far from an undistorted one's.", "The polar phase's softest strain has a modulus of 33 GPa in r²SCAN+rVV10, 18 GPa in r²SCAN, 30 GPa in PBEsol, 41 GPa in LDA and 5 GPa in HSE06, so the constants d that involve it are uncertain.", "In every method the tetragonal cell has distorted with the cell's own period, and only 65 to 69% of the Hf and Zr that could have eight bonds keep them. That can halve its permittivity.", "In r²SCAN+rVV10 the tetragonal cell would deform if it were wholly free, so its permittivity is only that of a held cell. The other methods weren't tested for that."]}, "run_times": ["one phase's search with PET-MAD, and its r²SCAN+rVV10 relaxations in our DFT code, 3 runs (96 atoms): 593 to 823 s each on 4 vCPUs (AMD EPYC).", "one phase's search with PET-MAD, and its r²SCAN+rVV10 relaxations in our DFT code, 3 runs (96 atoms): 344 to 672 s each on 8 vCPUs (AMD EPYC).", "r²SCAN+rVV10 single points in our DFT code with a vacancy on each distinct site, and relaxations with steps from PET-MAD, 3 runs (95 atoms): 2,216 to 2,786 s each on 8 vCPUs (AMD EPYC).", "r²SCAN+rVV10 relaxations and responses to fields and strains, for 3 phases, in our DFT code (95 atoms): 296 s on one H200.", "the phases relaxed again in r²SCAN, in our DFT code, with steps from PET-MAD (95 atoms): 474 s on 8 vCPUs (AMD EPYC).", "r²SCAN relaxations and responses to fields and strains, for 3 phases, in our DFT code (95 atoms): 136 s on one H200.", "the phases relaxed again in PBEsol, in our DFT code, with steps from PET-MAD (95 atoms): 363 s on 8 vCPUs (AMD EPYC).", "PBEsol relaxations and responses to fields and strains, for 3 phases, in our DFT code (95 atoms): 112 s on one H200.", "the phases relaxed again in LDA, in our DFT code, with steps from PET-MAD (95 atoms): 328 s on 8 vCPUs (AMD EPYC).", "LDA relaxations and responses to fields and strains, for 3 phases, in our DFT code (95 atoms): 86 s on one H200.", "HSE06 relaxations and responses to fields and strains, for 3 phases, in our DFT code (95 atoms): 509 s on one H200."]}